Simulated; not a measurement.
{"property": "hyperfine couplings of a paramagnetic defect, as ESR and ENDOR would see them", "host": "hafnon, HfSiO₄", "formula": "HfSiO4", "defect": "a vacancy of Hf", "symbol": "v_Hf", "charge": -3, "spin_S": "1/2", "method": "Every coupling is calculated by DFT, and not measured, in the plane-wave PAW program VASP 6.6.1 (a patched build), with the tensors as in Szász, Hornos, Marsman and Gali (Phys. Rev. B 88, 075202). Each is under its method's name: the screened hybrid HSE06; DD-PBE0, an unscreened hybrid with a share of 1/ε∞ = 0.269 of exact exchange (with ε∞ from r²SCAN in our DFT code); the meta-GGA r²SCAN; or the GGA PBEsol. With less exact exchange a trapped carrier tends to spread further. The cell has 180 sites, on r²SCAN's lattice from our DFT code, with the Γ point alone, a cutoff of 400 eV and the PAW files Hf_sv, O and Si_GW. The starting structure and the spin came from an earlier search over sites, shapes and spins, in r²SCAN and HSE06 in our DFT code. HSE06 relaxed it at that spin, aiming at forces under 0.05 eV/Å. Each method was then made self-consistent at that one structure and spin, from HSE06's orbitals. The contact term includes VASP's perturbative term for the core's polarisation at O, which VASP finds with a GGA's potential in every method. It leaves out the frozen core's polarisation at Hf and Si. No quadrupole coupling is given for Hf, as the field gradient there depends too much on the PAW file or on spin–orbit coupling. The calculation is scalar-relativistic, with no spin–orbit coupling, and so has no g shift and no orbital term. It has no vibrations either. Nuclear spins, moments and abundances are from EasySpin's table, after Stone (IAEA INDC(NDS)-0658 and 0650).", "lab_check": "For nuclei other than transition-metal guests' own, the method passed its check against 73 measured couplings of 45 centres: HSE06's median error in a coupling's size was 7%, with 65 within 30%. DD-PBE0's was 7%, r²SCAN's 10% and PBEsol's 19%. HSE06's median error in 16 measured quadrupole couplings' sizes was 8%, and 58 of 71 centres had the point group of their source's model. Signs weren't checked, and many of the measured values were read from abstracts or from others' tables. Another 8 measured centres have no finished calculation.", "known_error": "In tests in HSE06 on a few centres, the largest coupling of the atom with the most spin changed by up to 7% in a cell twice as large (5 centres, in SiC, AlN, Si₃N₄ and HfO₂), by up to 3% with a higher cutoff and finer grids (9 centres), and by under 1% when relaxed further (10). In the first two of those tests, weaker couplings changed by up to 11% and 6%. All of those were at the Γ point. For five more centres in smaller cells of InGaZnO₄, In₂O₃ and ZnO, three of them at a mean-value point, the higher cutoff and finer grids changed none by over 4%. In narrower gaps the spin reaches further, and the errors are larger: for Se⁺ in Si, in PBEsol, 512 sites on a mesh changed the nearest Si's coupling by about 20%, and a weaker one by over a factor of two. Each PAW file was tested on a few small radicals or free ions, against all-electron X2C in PySCF in the same functional, with the coupling's operator by our own code. Each isotope below has VASP's error in a for the worst test with s-like spin, and for the worst with pure p or d spin, whose a comes from polarisation alone, where there was such a test. Those errors are percentages of the all-electron HSE06 value, and a positive one lies on the side away from zero. With p or d spin, much of r²SCAN's and PBEsol's difference from HSE06 in a is this error in the core's treatment, so b and the atoms' spins compare the functionals more fairly. The field gradients weren't tested in that way. Quadrupole couplings of B, Zn, Ga, Ge and In may be somewhat off. Searching 61 defects again, with three times the random moves, found a lower state at 7 of their 183 stable charges (4%).", "definitions": "Couplings are for H = S·A·I, with the state's whole spin S, and include the sign of the isotope's magnetic moment. The isotropic part a is the contact term. The axial part b is half of the dipolar principal value of largest size, so an axial tensor has a + 2b along its axis and a − b across it. At g = 2, 28.0 MHz splits a line by 1 mT. Vzz is the electric field gradient's principal value of largest size, and η is |Vxx − Vyy|/|Vzz|. In the methods other than HSE06, b and Vzz are from the principal values whose axes lie nearest to HSE06's. An atom's spin is the net spin, in electrons, of all the space that is nearer to it than to any other atom, so a vacancy's is shared among its neighbours. The parts by angular momentum are those within its PAW sphere, which misses much of a diffuse orbital and can take in some of a neighbour's. Places are in Å from the defect's middle. They and the axes are in the Cartesian frame of the primitive cell below. A small v is a vacancy.", "notes": ["In the search this charge was never the lowest, at any Fermi level in the gap, so it would be seen only out of equilibrium, as after light or irradiation."], "structure_in_HSE06": {"in_words": "An 8-fold site of Hf is empty.", "atoms_as_element_x_y_z_spin": ["O -0.01 2.05 -0.47 0.88", "O -2.18 0.02 0.36 0.01", "O 2.19 0.03 0.37 0.01", "O 0.00 -2.19 -0.37 0.00", "O 0.00 1.36 2.13 0.00", "O 0.00 -1.33 2.15 0.00", "O 1.34 0.03 -2.15 0.01", "O -1.34 0.03 -2.16 0.01"]}, "spin_on_all_atoms_by_element": {"HSE06": {"Hf": -0.01, "O": 1.01, "Si": -0.01}, "DD-PBE0": {"Hf": -0.01, "O": 1.01, "Si": -0.01}, "r²SCAN": {"Hf": -0.01, "O": 1.02, "Si": -0.01}, "PBEsol": {"Hf": -0.01, "O": 1.02, "Si": -0.01}}, "isotopes": {"¹⁷O": {"I": "5/2", "γ/2π_MHz/T": -5.774, "Q_barn": -0.0256, "natural_abundance_percent": 0.038, "tests_on_radicals": {"with s-like spin": {"all_electron_a_in_HSE06_MHz": -275, "VASP's_error_percent": {"HSE06": 3, "r²SCAN": 15, "PBEsol": 6}}, "with pure p spin": {"all_electron_a_in_HSE06_MHz": -58.8, "VASP's_error_percent": {"HSE06": 5, "r²SCAN": 69, "PBEsol": 19}}, "VASP's_error_in_b_in_HSE06_percent": 2}}, "²⁹Si": {"I": "1/2", "γ/2π_MHz/T": -8.465, "natural_abundance_percent": 4.6832, "tests_on_radicals": {"with s-like spin": {"all_electron_a_in_HSE06_MHz": -416, "VASP's_error_percent": {"HSE06": 1, "r²SCAN": -5, "PBEsol": 2}}, "with pure p spin": {"all_electron_a_in_HSE06_MHz": -145, "VASP's_error_percent": {"HSE06": 3, "r²SCAN": -15, "PBEsol": 8}}, "VASP's_error_in_b_in_HSE06_percent": -1}}, "¹⁷⁷Hf": {"I": "7/2", "γ/2π_MHz/T": 1.728, "Q_barn": 3.37, "natural_abundance_percent": 18.6, "tests_on_radicals": {"with pure d spin": "none", "with s-like spin": {"all_electron_a_in_HSE06_MHz": 511, "VASP's_error_percent": {"HSE06": 10, "r²SCAN": 10, "PBEsol": 12}}, "VASP's_error_in_b_in_HSE06_percent": -7}}}, "about_the_shells": "No symmetry was imposed on the runs. The approximate point group has those of the crystal's operations that keep the nearby atoms within 0.07 Å (0.2 Å in a flexible network, if its bonds match), and the main spins and their couplings within 15%, in HSE06 or on a mesh if one was run. Spins and tensors are averaged over it, since the supercell and its k-point often have less symmetry than the defect. Where they split like nuclei by more than that, the group found is too low. A shell is the nuclei of one element that lie about as far from the defect's middle and whose principal values match within about 5% of the largest, by symmetry or by chance. Its values are their mean, and its place, neighbours and axis are those of one of them. Only the defect's own atoms, those with the most spin and the most strongly coupled are given, and none that lies nearly as close to the defect's image in the next cell. The values are for one frozen structure, whose spin can be gathered on fewer atoms than ESR finds. A real centre that hops or tunnels between like distortions shows their average, and one on another of the host's sites may differ.", "approximate_point_group": "Cs", "shells": [{"nucleus": "¹⁷O", "count": 1, "role": "the one with the most spin in HSE06", "place_Å": "-0.01 2.05 -0.47", "neighbours": "1 Si at 1.69 Å and 1 Hf at 2.35 Å", "spin_on_each_atom": {"HSE06": 0.884, "DD-PBE0": 0.893, "r²SCAN": 0.781, "PBEsol": 0.589}, "spin_in_its_sphere_in_HSE06": {"s": 0.011, "p": 0.696}, "isotropic_a_MHz": {"HSE06": -39.0, "DD-PBE0": -40.3, "r²SCAN": -84.2, "PBEsol": -15.6}, "core's_part_of_a_in_HSE06_MHz": 110, "axial_b_MHz": {"HSE06": -130, "DD-PBE0": -132, "r²SCAN": -117, "PBEsol": -85.4}, "principal_values_in_HSE06_MHz": [-299, 92.9, 89.6], "axis_of_b_in_HSE06": "1.00 0.00 0.00", "quadrupole_coupling_eQVzz/h_MHz": {"HSE06": -14.7, "DD-PBE0": -14.9, "r²SCAN": -12.8, "PBEsol": -8.59}, "η_in_HSE06": 0.35}, {"nucleus": "²⁹Si", "count": 1, "place_Å": "0.00 3.36 -1.54", "from_the_nearest_atom_with_the_most_spin_Å": 1.69, "neighbours": "4 O at 1.60 to 1.69 Å", "spin_on_each_atom": {"HSE06": -0.004, "DD-PBE0": -0.004, "r²SCAN": -0.008, "PBEsol": -0.004}, "spin_in_its_sphere_in_HSE06": {"s": -0.004, "p": -0.009, "d": 0.003}, "isotropic_a_MHz": {"HSE06": 33.0, "DD-PBE0": 33.1, "r²SCAN": 33.0, "PBEsol": 26.0}, "axial_b_MHz": {"HSE06": -0.98, "DD-PBE0": -0.98, "r²SCAN": -0.84, "PBEsol": -0.62}, "principal_values_in_HSE06_MHz": [34.3, 33.6, 31.0], "axis_of_b_in_HSE06": "0.00 -0.57 0.82"}, {"nucleus": "¹⁷⁷Hf", "count": 1, "place_Å": "0.00 3.24 1.56", "from_the_nearest_atom_with_the_most_spin_Å": 2.35, "neighbours": "8 O at 1.96 to 2.36 Å", "spin_on_each_atom": {"HSE06": -0.009, "DD-PBE0": -0.008, "r²SCAN": -0.009, "PBEsol": -0.007}, "spin_in_its_sphere_in_HSE06": {"p": -0.001, "d": -0.008}, "isotropic_a_MHz": {"HSE06": -12.6, "DD-PBE0": -12.5, "r²SCAN": -12.2, "PBEsol": -10.2}, "axial_b_MHz": {"HSE06": -0.51, "DD-PBE0": -0.53, "r²SCAN": -0.52, "PBEsol": -0.4}, "principal_values_in_HSE06_MHz": [-13.6, -12.3, -11.8], "axis_of_b_in_HSE06": "0.00 0.58 0.81"}, {"nucleus": "¹⁷O", "count": 2, "place_Å": "2.05 3.26 1.05", "from_the_nearest_atom_with_the_most_spin_Å": 2.84, "neighbours": "1 Si at 1.63 Å and 2 Hf at 2.11 to 2.31 Å", "spin_on_each_atom": {"HSE06": 0.019, "DD-PBE0": 0.018, "r²SCAN": 0.023, "PBEsol": 0.025}, "spin_in_its_sphere_in_HSE06": {"s": 0.001, "p": 0.017}, "isotropic_a_MHz": {"HSE06": -4.02, "DD-PBE0": -4.11, "r²SCAN": -4.72, "PBEsol": -2.59}, "core's_part_of_a_in_HSE06_MHz": 2.79, "axial_b_MHz": {"HSE06": -3.7, "DD-PBE0": -3.57, "r²SCAN": -4.38, "PBEsol": -4.2}, "principal_values_in_HSE06_MHz": [-11.4, -0.36, -0.26], "axis_of_b_in_HSE06": "0.62 0.58 0.53", "quadrupole_coupling_eQVzz/h_MHz": {"HSE06": 3.05, "DD-PBE0": 3.05, "r²SCAN": 2.79, "PBEsol": 2.64}, "η_in_HSE06": 0.89}, {"nucleus": "¹⁷O", "count": 2, "place_Å": "1.23 3.29 -2.57", "from_the_nearest_atom_with_the_most_spin_Å": 2.74, "neighbours": "1 Si at 1.61 Å and 2 Hf at 2.13 to 2.30 Å", "spin_on_each_atom": {"HSE06": 0.021, "DD-PBE0": 0.019, "r²SCAN": 0.027, "PBEsol": 0.029}, "spin_in_its_sphere_in_HSE06": {"p": 0.019}, "isotropic_a_MHz": {"HSE06": -1.02, "DD-PBE0": -1.12, "r²SCAN": -1.97, "PBEsol": 0.08}, "core's_part_of_a_in_HSE06_MHz": 3.22, "axial_b_MHz": {"HSE06": -4.18, "DD-PBE0": -4.0, "r²SCAN": -5.18, "PBEsol": -5.04}, "principal_values_in_HSE06_MHz": [-9.39, 3.26, 3.06], "axis_of_b_in_HSE06": "-0.03 -0.68 0.73", "quadrupole_coupling_eQVzz/h_MHz": {"HSE06": -2.87, "DD-PBE0": -2.89, "r²SCAN": -2.56, "PBEsol": -2.3}, "η_in_HSE06": 0.93}, {"nucleus": "¹⁷⁷Hf", "count": 1, "place_Å": "0.00 6.59 0.01", "from_the_nearest_atom_with_the_most_spin_Å": 4.56, "neighbours": "8 O at 2.11 to 2.26 Å", "spin_on_each_atom": {"HSE06": -0.001, "DD-PBE0": -0.001, "r²SCAN": -0.001, "PBEsol": -0.001}, "spin_in_its_sphere_in_HSE06": {"d": -0.001}, "isotropic_a_MHz": {"HSE06": -1.48, "DD-PBE0": -1.46, "r²SCAN": -1.57, "PBEsol": -1.53}, "axial_b_MHz": {"HSE06": -0.06, "DD-PBE0": -0.06, "r²SCAN": -0.06, "PBEsol": -0.06}, "principal_values_in_HSE06_MHz": [-1.6, -1.44, -1.4], "axis_of_b_in_HSE06": "0.00 0.98 0.21"}, {"nucleus": "¹⁷⁷Hf", "count": 1, "place_Å": "0.00 3.27 -4.51", "from_the_nearest_atom_with_the_most_spin_Å": 4.23, "neighbours": "8 O at 2.08 to 2.30 Å", "spin_on_each_atom": {"HSE06": 0.0, "DD-PBE0": 0.0, "r²SCAN": 0.0, "PBEsol": 0.0}, "isotropic_a_MHz": {"HSE06": -1.36, "DD-PBE0": -1.31, "r²SCAN": -1.35, "PBEsol": -1.37}, "axial_b_MHz": {"HSE06": 0.14, "DD-PBE0": 0.13, "r²SCAN": 0.15, "PBEsol": 0.14}, "principal_values_in_HSE06_MHz": [-1.54, -1.45, -1.09], "axis_of_b_in_HSE06": "1.00 0.00 0.00"}, {"nucleus": "²⁹Si", "count": 1, "place_Å": "0.00 0.01 -2.99", "from_the_nearest_atom_with_the_most_spin_Å": 3.24, "neighbours": "4 O at 1.58 to 1.66 Å", "spin_on_each_atom": {"HSE06": -0.001, "DD-PBE0": 0.0, "r²SCAN": -0.001, "PBEsol": -0.002}, "isotropic_a_MHz": {"HSE06": 0.73, "DD-PBE0": 0.62, "r²SCAN": 2.63, "PBEsol": 4.84}, "axial_b_MHz": {"HSE06": -0.35, "DD-PBE0": -0.36, "r²SCAN": -0.26, "PBEsol": -0.15}, "principal_values_in_HSE06_MHz": [1.13, 1.03, 0.03], "axis_of_b_in_HSE06": "0.00 0.63 0.78"}], "agreement_between_methods": {"about": "Each is against HSE06. The overlap is 1 − Σ|s − s′|/Σ(|s| + |s′|) over all atoms, and is 1 where their spins are the same. The counts and the mean are over the shells above that have a principal value of 5 MHz or more in HSE06, and the mean is of the changes' sizes, in the principal value whose axis lies nearest to that of HSE06's largest. DD-PBE0 has nearly HSE06's share of exact exchange in this host, so their agreement is little test.", "DD-PBE0": {"overlap_of_the_atoms'_spins": 0.99, "shells_with_the_same_sign_of_a": "5 of 5", "same_strongest_shell": true, "mean_change_in_the_largest_principal_value_percent": 1}, "r²SCAN": {"overlap_of_the_atoms'_spins": 0.89, "shells_with_the_same_sign_of_a": "5 of 5", "same_strongest_shell": true, "mean_change_in_the_largest_principal_value_percent": 12}, "PBEsol": {"overlap_of_the_atoms'_spins": 0.71, "shells_with_the_same_sign_of_a": "4 of 5", "same_strongest_shell": true, "mean_change_in_the_largest_principal_value_percent": 18}}, "host_crystal": {"space_group": "I4_1/amd", "primitive_cell_Å": ["3.2906 3.2906 2.9854", "-3.2906 -3.2906 2.9854", "3.2906 -3.2906 -2.9854"], "supercell_matrix": [[3, 1, 1], [-1, 0, 2], [-2, -3, -2]], "nearest_image_Å": 13.7}, "run_times": ["a rough start in PBEsol or PBEsol+U, an HSE06 relaxation, and the couplings in HSE06 and then in the three other methods, in VASP (179 atoms): 17,992 s on 16 vCPUs (AMD EPYC)."]}